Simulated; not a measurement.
{"formula": "ScNbB4", "space_group": "Immm", "property": "electron–phonon coupling and superconductivity", "method": {"name": "Harmonic phonons and their coupling to the electrons by linear response in r²SCAN, without spin–orbit coupling, and then the isotropic Eliashberg equations, with an assumed μ* of 0.13, the conventional value (arXiv:cond-mat/9604124), which we take at the phonons' root mean square energy", "program": "dft", "known_error": "In our tests on 39 superconductors it gave 0.3 to 5.5 times the measured transition temperature, and typically 1.3 times, on 20 its λ was typically 1.5 times the value inferred from experiment, and a few metals that hardly superconduct, or don't, got transitions of up to 12 K."}, "notes": ["The mesh of phonons stands for a supercell 12 Å wide. The electrons' smearing of 0.4 eV, with which the phonons were calculated, can hide a weak charge-density wave. For the sums over the Fermi surface, the phonons and their coupling were interpolated onto a much denser mesh.", "A transition temperature of zero means that none was found down to 0.1 K."], "structure": {"cell": {"a": 3.1, "b": 5.367, "c": 6.822}, "sites": [["Sc", "2a", 0, 0, 0], ["Nb", "2c", 0.5, 0.5, 0], ["B", "8l", 0, 0.3347, 0.2512]], "relaxed_in": "r²SCAN", "starting_structure": "a calculated one, made by putting other elements into a structure from the Materials Project or the Crystallography Open Database and relaxing it with the learned potential PET-OMat"}, "values": {"electron_phonon_coupling_lambda": 0.17, "lambda_by_the_element_that_moves": {"Sc": 0.03, "Nb": 0.06, "B": 0.08}, "three_lowest_branches_share_of_lambda_percent": 40, "most_strongly_coupled_share_of_the_zone_that_gives_half_of_lambda_percent": 36, "superconducting_temperature_K": 0.0, "superconducting_temperature_at_other_mu_star_K": {"0.10": 0, "0.16": 0}, "superconducting_temperature_anisotropic_K": 0.0, "sommerfeld_coefficient_with_phonon_enhancement_mJ_per_K2_per_mol_of_formula_units": 2.2, "states_of_both_spins_at_fermi_level_per_eV_per_atom": 0.13, "plasma_energy_eV": 4.2, "root_mean_square_fermi_speed_1e6_m_per_s": 0.71, "coupling_weighted_logarithmic_mean_phonon_energy_meV": 44, "coupling_weighted_root_mean_square_phonon_energy_meV": 57, "lambda_times_mean_square_phonon_energy_meV2": 550, "phonon_energy_below_which_half_of_lambda_lies_meV": 39, "highest_phonon_energy_meV": 110}, "ground_state": {"method": "r²SCAN", "program": "dft", "energy_above_hull_meV_per_atom": 16, "magnetic_order": "none"}, "notes_on_the_results": {"notes": ["With an eighth of the points on the mesh for the Fermi surface, λ comes out within 1%. The full mesh's density of states is within 3% of the converged one. The phonons' own mesh wasn't refined.", "The remaining notes are on the crystal's structure and ground state.", "The crystal lies 16 meV per atom above another structure of this formula, one from our own calculations in space group P6/mmm."]}, "run_times": {"this_property": ["r²SCAN single point, 2 runs (6 atoms): 7 s (192 k-points) and 19 s (1,728 k-points) on 4 vCPUs (Intel Xeon).", "r²SCAN relaxation (6 atoms, 720 k-points, 3 steps): 16 s on 4 vCPUs (Intel Xeon).", "r²SCAN DFPT electron–phonon coupling with its ground state, Boltzmann resistivity and Eliashberg equations (6 atoms, 864 k-points, 32-point q-mesh, 10,976-point fine k- and q-mesh): 12 min on 60 vCPUs (Intel Xeon).", "Together these used 12 vCPU-hours."]}}